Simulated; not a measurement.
{"formula": "Ti2MnAu", "space_group": "P4/mmm", "property": "electric field gradients and quadrupole couplings", "method": {"name": "r²SCAN", "program": "dft", "known_error": "These runs use the DFT code's usual PAW data, as the ground state did."}, "notes": ["The gradients are for atoms at rest. Vzz is the tensor's principal value of largest size. A coupling is the size of eQVzz/h, for the isotope's tabulated quadrupole moment Q (Stone, IAEA, INDC(NDS)-0833, 2021).", "Spin–orbit coupling is left out, which can move the gradients at and beside Au. In our tests it moved some heavy elements' by next to nothing, and Bi's in Bi₂Se₃ by over half.", "The gradients are those of the magnetic state, whose order, uneven filling of the orbitals or slight distortion can give a site a gradient or an asymmetry that the structure's symmetry forbids. Where it makes a site's atoms differ, the largest is given. An NQR line leaves out the hyperfine field of that order, which would split it.", "The remaining notes are on the crystal's structure and ground state.", "r²SCAN can give a metal moments that are too large, or that the real one lacks, and can choose the wrong order."], "caution": "Some of these results are doubtful; see the notes after them.", "structure": {"cell": {"a": 2.986, "c": 7.286}, "sites": [["Ti", "2g", 0, 0, 0.2377], ["Mn", "1c", 0.5, 0.5, 0], ["Au", "1d", 0.5, 0.5, 0.5]], "relaxed_in": "r²SCAN", "starting_structure": "a calculated one from the Open Quantum Materials Database"}, "values": {"sites": {"Ti": {"Vzz_1e21_V_per_m2": 0.66, "asymmetry": 0.0, "isotope": "49Ti", "quadrupole_coupling_size_MHz": 3.92, "highest_NQR_line_MHz": 0.84}, "Mn": {"Vzz_1e21_V_per_m2": 0.59, "asymmetry": 0.0, "isotope": "55Mn", "quadrupole_coupling_size_MHz": 4.72, "highest_NQR_line_MHz": 1.42}, "Au": {"Vzz_1e21_V_per_m2": -16.4, "asymmetry": 0.0, "Vzz_axis": "along c", "isotope": "197Au", "quadrupole_coupling_size_MHz": 216, "highest_NQR_line_MHz": 108}}}, "ground_state": {"method": "r²SCAN", "program": "dft", "energy_above_hull_meV_per_atom": 48, "magnetic_order": "antiferromagnetic"}, "notes_on_the_results": {"notes": ["By Löwdin's projections in the DFT code, Au's d orbitals hold 9.58 electrons, and dxy + dx²−y² − (dxz + dyz)/2 − dz² is +0.02, with z along the axis of Vzz. These counts move charge from anions to cations, so they compare only between sites with like neighbours, and to about 0.03 electron. A positive imbalance makes Vzz more positive, but uneven p orbitals, which aren't counted, often outweigh it.", "The gradient at Au is less sure than the known error says. Those of linear gold(I) were 11 to 38% too small, and those of square-planar gold(III) up to 1.9 mm/s off, most of all where the measured one is near zero.", "At Ti and Mn, a coarser mesh of k-points may change the gradient by up to a quarter, or by 0.04 × 10²¹ V/m² where it is small."]}, "run_times": {"this_property": ["r²SCAN single point with electric field gradients (8 atoms, 2,888 k-points, spin-polarised): 84 s on 16 vCPUs (Intel Xeon).", "r²SCAN single point with electric field gradients on a coarser k-mesh as a check (8 atoms, 1,350 k-points, spin-polarised): 5.1 min on 4 vCPUs (Intel Xeon).", "r²SCAN single point (8 atoms, 768 k-points, spin-polarised): 52 s on 4 vCPUs (AMD EPYC).", "Together these used 46 vCPU-minutes."]}}